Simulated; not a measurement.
{"formula": "YRh2Zn10", "space_group": "Fmmm", "property": "optical response and colour of a metal", "method": {"name": "r²SCAN", "program": "dft", "known_error": "In our tests on 21 metals, its reflectance near 633 nm missed the measured one by 4 percentage points in the median, but by 19 to 28 in copper, TiN and AuAl₂, and in an earlier test by 38 in VN."}, "notes": ["The spectrum is that of independent particles, without local fields or spin–orbit coupling. The free electrons' damping isn't calculated, but taken as 0.1 eV. The transitions between bands are smeared by 0.1 eV, and their lifetimes, which would smooth peaks and dips, are left out.", "A reflectance is a flat surface's at normal incidence, and the colour is that of its mirror reflection in daylight. They and ε are means over polarisations. The film is free-standing and has that mean ε, and the sunlight is AM1.5G. The sphere is far smaller than the wavelength, and a value for a range is a mean over photon energy.", "The lowest plasmon is taken as the first energy at which ε₁ rises through zero with an ε₂ under 2, or under 5 if that zero is sharp. The strongest peak of energy loss can lie far higher. Over 8 eV ε₁ often grazes zero, so the plasmon can be many eV wide, and another zero could have counted. Its energy hasn't been tested against measurement."], "structure": {"cell": {"a": 5.369, "b": 12.264, "c": 12.169}, "sites": [["Y", "4a", 0, 0, 0], ["Rh", "8d", 0.25, 0, 0.25], ["Zn", "8e", 0.25, 0.25, 0], ["Zn", "16m", 0, 0.1087, 0.3905], ["Zn", "16m", 0, 0.1691, 0.1792]], "relaxed_in": "r²SCAN", "starting_structure": "a calculated one from the Alexandria database"}, "values": {"unscreened_plasma_energy_of_free_electrons_eV": 5.12, "least_unscreened_plasma_energy_over_polarisations_eV": 4.82, "polarisation_of_plasmon_and_onset": "along c", "lowest_plasmon_eV": 12.77, "interband_onset_eV": null, "reflectance_percent": {"450 nm": 56, "550 nm": 62, "633 nm": 65, "650 nm": 66}, "permittivity_at_633_nm": {"ε1": -10, "ε2": 15}, "interband_ε2": {"0.5 eV": 123, "0.75 eV": 61, "1 eV": 46, "1.25 eV": 30, "1.5 eV": 20, "2 eV": 15, "3 eV": 13, "5 eV": 6.5}, "plasmonic_quality_−ε1/ε2_at_633_nm": 0.66, "colour_CIELAB": {"L*": 83, "a*": -1, "b*": 5, "C*": 5}, "sunlight_absorbed_by_an_opaque_piece_percent": 29, "daylight_through_a_10_nm_film_percent": 27, "width_of_hyperbolic_range_eV": 0.0, "absorption_of_a_small_sphere_in_water_um2_per_um3": {"400 to 700 nm": 18, "700 to 1350 nm": 3.7}, "mean_interband_ε2_from_800_to_2500_nm": 49}, "ground_state": {"method": "r²SCAN", "program": "dft", "energy_above_hull_meV_per_atom": 96, "magnetic_order": "none"}, "notes_on_the_results": {"notes": ["The free electrons' plasma energy is 5.12 eV (5.1 along a, 4.8 along b and 5.5 along c). The plasmon is given for light polarised along c, where the crystal conducts best. With the transitions between bands, the lowest plasmon lies at 12.77 eV, where that polarisation's ε₁ rises through zero and ε₂, with the free electrons' part, is 1.1.", "For light polarised along c, the ε₂ of the transitions between bands is already over 1 at 0.3 eV, the lowest energy that is looked at, so no onset is given. A clear window, in which it stays under 1 just above the plasmon, is looked for only where the plasmon lies under 5 eV.", "At 633 nm, by axis, ε is −3.4 + 15i along a, −13 + 16i along b and −14 + 15i along c. Depending on the polarisation, it reflects 54% along a, 69% along b and 71% along c, a contrast of 18 points by the unrounded values.", "The absorption of a small sphere of it in water has no strong, clear peak between 0.5 and 5 eV, but rises to 80 μm² per μm³ by 5 eV. The sphere's plasmon needs ε₁ near −3.5 and a small ε₂.", "From 2.17 eV to 2.32 eV, ε₁ is negative for one polarisation and positive for another. But to count as hyperbolic it has to be larger in size than ε₂ in both, and no such range is 0.05 eV wide. Within that stretch it comes nearest at 2.24 eV, where ε is 0.51 + 16i along a, −11 + 15i along b and −12 + 13i along c."]}, "run_times": {"this_property": ["r²SCAN single point with independent-particle optics (13 atoms, 375 k-points, 162 bands, k·p interpolation between the k-points): 2.4 min on 4 vCPUs (Intel Xeon)."]}}